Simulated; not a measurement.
{"formula": "Ba2InAsO", "space_group": "P2_1/m", "property": "refractive index and optical absorption", "method": {"name": "r²SCAN+rVV10 by independent particles, moved to HSE06's gap, without excitons, local fields, phonons or spin–orbit coupling", "program": "dft", "known_error": "In our tests on 54 crystals with direct gaps over 1.2 eV, it missed the refractive index measured below the gap by 3% on average, while Abbe numbers were about a quarter too high, and absorption near the edge was often only half the measured."}, "notes": ["The onsets share the error of HSE06's gap. In our tests on 150 semiconductors to which it gave 1 to 4 eV, HSE06 missed the measured gap by 0.3 eV on average, and was up to about 1 eV too narrow in ionic ones.", "Coordinates of k are in the reciprocal axes of the conventional cell.", "The remaining notes are on the crystal's structure and ground state.", "The gap of an oxide of Zn, Cd, In or tetravalent Sn in r²SCAN+rVV10 is often half the real one."], "values": {"refractive_index_at_long_wavelengths": 2.96, "electronic_permittivity": 8.74, "refractive_index_at_589_nm": 3.22, "refractive_index_at_589_nm_by_polarisation": {"at 6° from c": 2.75, "nearly perpendicular to the bc plane": 3.26, "along b": 3.6}, "birefringence_at_long_wavelengths": 0.428, "birefringence_at_589_nm": 0.851, "abbe_number": null, "onset_of_direct_absorption_at_1_per_μm_eV": 1.22, "onset_above_band_gap_eV": 0.21, "onset_of_direct_absorption_at_10_per_μm_eV": 1.7, "direct_absorption_at_589_nm_per_μm": 17, "efficiency_of_an_ideal_solar_cell_0.5_μm_thick_by_direct_absorption_percent": 25.4}, "structure": {"cell": {"a": 6.993, "b": 4.378, "c": 9.621, "beta": 103.62}, "sites": [["Ba", "2e", 0.2108, 0.25, 0.4734], ["Ba", "2e", 0.2253, 0.25, 0.8832], ["In", "2e", 0.7291, 0.25, 0.8179], ["As", "2e", 0.5257, 0.25, 0.2682], ["O", "2e", 0.9296, 0.25, 0.6622]], "relaxed_in": "r²SCAN+rVV10", "starting_structure": "a calculated one from the Alexandria database"}, "ground_state": {"method": "r²SCAN+rVV10", "program": "dft", "energy_above_hull_meV_per_atom": 71, "magnetic_order": "none"}, "notes_on_the_results": {"notes": ["Every transition is moved up by 0.20 eV, which makes the least direct gap 1.22 eV, as in HSE06. The band gap in HSE06 is 1.01 eV, and without phonons nothing is absorbed between the two.", "The transition across r²SCAN+rVV10's least direct gap, at a point near k = (0.5, 0, −0.17), is weak: its Kane energy 2|p|²/m is 0.69 eV, as a mean over polarisations. The first transition at that point whose mean Kane energy is 1 eV or more lies 1.17 eV higher.", "Some polarisation reaches 1 per μm at 1.22 eV, and at 1.47 eV all of them do, a spread of 0.24 eV. The first polarisation lies perpendicular to the bc plane and the last along b, 90° apart.", "Up to 8 eV, the mean ε₂, smoothed by 0.1 eV, has a peak of 11 at 3.5 eV.", "Light of 589 nm lies above the direct gap, so the index there is the real part of a complex one, which we haven't tested and which can change fast with the wavelength. The mean index doesn't rise from 656 nm to 486, where it is 3.41 and 3.20, so it has no Abbe number.", "Sunlight (AM1.5G) offers 47.5 mA/cm² above the band gap of 1.01 eV, of which a film 500 nm thick on a mirror, with no reflection at its front, absorbs 38.5 by direct transitions. With only the radiative loss of a perfect absorber with that gap, a film's efficiency would be 25.4%."]}, "run_times": {"this_property": ["HSE06 single point with band energies (10 atoms, 60 k-points, bands at 6 k-points): 28 s on 16 vCPUs (AMD EPYC).", "r²SCAN+rVV10 single point with independent-particle optics (10 atoms, 120 k-points, 60-point k-mesh for the optics, 125 bands, k·p interpolation between the k-points): 64 s on 4 vCPUs (AMD EPYC).", "r²SCAN+rVV10 single point with independent-particle optics (10 atoms, 120 k-points, 1 k-point for the optics, 37 empty bands): 43 s on 4 vCPUs (AMD EPYC).", "Together these used 15 vCPU-minutes."]}}